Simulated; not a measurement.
{"formula": "HfZrS6", "space_group": "Pm", "property": "Seebeck coefficient against doping and temperature", "of": {"carriers": "holes"}, "method": {"name": "Boltzmann equation at a constant relaxation time, on r²SCAN's bands with spin–orbit coupling and without rVV10", "program": "The DFT code and BoltzTraP2 26.3.1", "known_error": "In our only tests with gaps over 1 eV in r²SCAN, on three oxides and TiCoSb, whose gaps reach 2.2 eV, it fell short of all 14 measured coefficients, typically by a third. Our checks add no k-points between the lines that a note describes, so a value can occasionally be off by several times what they show, above all where many bands cross near an edge, as in a supercell."}, "notes": ["Each mass is that of one parabolic band with as many holes and the same conductivity or Seebeck coefficient.", "While one sign of carrier conducts, the coefficient depends on how the relaxation time changes with energy, and not on its length. The second set of values has scattering in proportion to the density of states, which in doped crystals missed measurements by more, nearly always falling short, and sometimes had the wrong sign.", "Doping only moves the Fermi level in the static crystal's bands, which is crude at 10²¹ per cm³. Phonon drag and polarons are left out, and whether the crystal can be so doped or so heated isn't calculated.", "The remaining notes are on the crystal's structure and ground state.", "The gap in r²SCAN+rVV10 is typically 20 to 30% too narrow, by our tests."], "caution": "Some of these results are doubtful; see the notes after them.", "structure": {"cell": {"a": 5.125, "b": 3.616, "c": 9.001, "beta": 97.41}, "sites": [["Hf", "1a", 0, 0, 0], ["Zr", "1b", 0.4303, 0.5, 0.6905], ["S", "1a", 0.1865, 0, 0.516], ["S", "1a", 0.478, 0, 0.9007], ["S", "1a", 0.5898, 0, 0.5132], ["S", "1b", 0.2441, 0.5, 0.1722], ["S", "1b", 0.839, 0.5, 0.175], ["S", "1b", 0.9532, 0.5, 0.7931]], "relaxed_in": "r²SCAN+rVV10", "starting_structure": "a calculated one from the Materials Project"}, "values": {"net_doping_per_cm3": [1e+18, 1e+19, 1e+20, 1e+21], "seebeck_coefficient_microvolt_per_K": {"300 K": [608, 411, 225, 84], "600 K": [716, 517, 322, 148], "900 K": [766, 574, 378, 191]}, "seebeck_coefficient_with_scattering_by_density_of_states_microvolt_per_K": {"300 K": [519, 323, 144, 42], "600 K": [640, 442, 250, 97], "900 K": [684, 509, 314, 139]}, "seebeck_coefficient_by_axis_microvolt_per_K": {"best conducting": {"300 K": [609, 412, 226, 88], "600 K": [721, 523, 328, 154], "900 K": [773, 581, 384, 198]}, "second": {"300 K": [609, 412, 220, 53], "600 K": [684, 486, 289, 102], "900 K": [723, 534, 337, 149]}, "third": {"300 K": [600, 403, 221, 114], "600 K": [730, 532, 338, 163], "900 K": [777, 580, 382, 189]}}, "conductivity_over_relaxation_time_1e18_per_ohm_m_s": {"300 K": [0.028, 0.27, 2.6, 18], "600 K": [0.02, 0.2, 2.0, 17], "900 K": [0.017, 0.17, 1.7, 15]}, "conductivity_over_relaxation_time_by_axis_1e18_per_ohm_m_s": {"best conducting": {"300 K": [0.06, 0.6, 5.6, 41], "600 K": [0.045, 0.45, 4.4, 39], "900 K": [0.039, 0.39, 3.9, 36]}, "second": {"300 K": [0.016, 0.16, 1.5, 9.5], "600 K": [0.011, 0.1, 1.0, 7.3], "900 K": [0.0074, 0.074, 0.72, 5.7]}, "third": {"300 K": [0.0065, 0.064, 0.59, 4.5], "600 K": [0.005, 0.05, 0.49, 4.6], "900 K": [0.0044, 0.044, 0.44, 4.1]}}, "undoped_seebeck_coefficient_microvolt_per_K": {"900 K": -261}, "undoped_seebeck_coefficient_with_scattering_by_density_of_states_microvolt_per_K": {"900 K": -677}, "undoped_seebeck_coefficient_by_axis_microvolt_per_K": {"best conducting": {"900 K": -257}, "second": {"900 K": -460}, "third": {"900 K": 772}}, "undoped_conductivity_over_relaxation_time_1e18_per_ohm_m_s": {"900 K": 0.002}, "undoped_conductivity_over_relaxation_time_by_axis_1e18_per_ohm_m_s": {"best conducting": {"900 K": 0.0046}, "second": {"900 K": 0.0012}, "third": {"900 K": 0.00021}}, "undoped_carriers_of_each_sign_per_cm3": {"900 K": 4e+16}, "fermi_level_below_the_valence_band_top_eV": {"300 K": [-0.11, -0.05, 0.01, 0.12], "600 K": [-0.3, -0.18, -0.06, 0.09], "900 K": [-0.51, -0.33, -0.15, 0.05]}, "conductivity_mass_in_electron_masses": {"300 K": [1.0, 1.0, 1.1, 1.5], "600 K": [1.4, 1.4, 1.4, 1.7], "900 K": [1.7, 1.7, 1.7, 1.9]}, "seebeck_mass_in_electron_masses": {"300 K": [2.4, 2.4, 2.6, 2.9], "600 K": [2.8, 2.8, 2.8, 3.0], "900 K": [2.9, 2.9, 2.9, 3.0]}, "highest_power_factor_over_relaxation_time_1e10_W_per_m_K2_s": {"300 K": 15, "600 K": 37, "900 K": 56}, "doping_at_that_power_factor_per_cm3": {"300 K": 3e+20, "600 K": 9e+20, "900 K": 1e+21}, "seebeck_coefficient_at_that_power_factor_microvolt_per_K": {"300 K": 149, "600 K": 153, "900 K": 191}, "gap_of_these_bands_eV": 1.42}, "ground_state": {"method": "r²SCAN+rVV10", "program": "dft", "energy_above_hull_meV_per_atom": 0, "magnetic_order": "none"}, "notes_on_the_results": {"notes": ["The bands have a gap of 1.42 eV, against a gap of 1.43 eV without spin–orbit coupling.", "Within 0.3 eV of their top, the valence bands have maxima at a point near k = (0.22, 0, −0.04) (2 valleys), at Γ (one valley, 0.04 eV lower), at a point near k = (0.08, 0, 0.08) (2 valleys, in one spin–orbit branch, 0.11 eV lower), at a point near k = (0.08, 0, 0.1) (2 valleys, in one spin–orbit branch, 0.12 eV lower) and further off at other points. Here k is in the reciprocal axes of the conventional cell. Valleys with a barrier of under 15 meV between them count as one. Where the coupling parts the spins, a valley that is named for a point may lie beside it. Where two bands cross, the interpolation can make the crossing look like a valley.", "The sums count the calculated bands' states within 1.2 eV of the band edges, with BoltzTraP2's limit on the Fermi function's argument (fd._FD_XMAX) set to 60. For the second set, our script finds the mean squared velocity at each energy in bins of 0.005 meV, on up to eight randomly shifted k-meshes.", "BoltzTraP2 interpolated the bands from 1,584 k-points that symmetry leaves distinct, and misses further points near the edges by about 1 meV. The crystal's lattice planes lie up to 8.9 Å apart, so each k-point near a band edge was put on a line of 16 across the zone, at right angles to those planes. As a check, the sums were repeated with lines of half as many, and with a Fourier series that is smoother from one line to the next, each time with other random shifts. That changes the given tables of Seebeck coefficients and conductivities by 2% or less, with a coefficient's size taken as at least 86 μV/K and at most 500.", "At 900 K and light doping, the undoped crystal's own electrons and holes shrink the second set's values. Those values then hang on the gap.", "The undoped values hang on the gap, and the coefficient above all on the assumption that electrons and holes have the same relaxation time. At 900 K they hold only for a perfect crystal, since a real one's defects can outnumber so few carriers. At 300 and 600 K so few carriers cross the gap that they aren't given.", "The values without an axis are for grains of all orientations side by side. In so low a symmetry the axes are the conductivity's principal ones, which are found anew at each doping and temperature. It can conduct under 5% as well along the third as it does at best, so the coefficient there is of little use, and a few carriers of the other sign can set it.", "The highest power factor is sought among the dopings of 10¹⁷ to 10²¹ per cm³ that give the coefficient the carriers' own sign, and leave the Fermi level within 0.5 eV of the gap. At 900 K it is still rising at one of those limits."]}, "run_times": {"this_property": ["r²SCAN single point, 2 runs (8 atoms): 8 s (60 k-points) and 20 s (252 k-points) on 4 vCPUs (AMD EPYC).", "r²SCAN single point with band energies, 3 runs (8 atoms, 60 k-points): from 12 s (bands at 27 k-points) to 24 s (bands at 125 k-points) on 4 vCPUs (AMD EPYC), summing to 49 s.", "r²SCAN+SOC single point with band energies, 3 runs (8 atoms, 60 k-points): from 17 s (bands at 75 k-points) to 27 s (bands at 194 k-points) on 16 vCPUs (AMD EPYC), summing to 67 s.", "r²SCAN+SOC single point with band energies, 5 runs (8 atoms, 60 k-points): from 2.1 min to 4.1 min (both of those: bands at 223 k-points) on 4 vCPUs (Intel Xeon), summing to 18 min.", "BoltzTraP2, band interpolation and Boltzmann transport, 3 runs (8 atoms, 22 bands): from 50 s to 60 s (both of those: 1,584 irreducible k-points) on 4 vCPUs (AMD EPYC), summing to 2.7 min.", "BoltzTraP2, band interpolation and search for valleys (8 atoms, 22 bands, 474 irreducible k-points): 6 s on 4 vCPUs (Intel Xeon).", "Together these used 1.8 vCPU-hours."]}}